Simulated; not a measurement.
{"film": "amorphous Ta₂O₅", "guest": "Re", "charge": "+5", "method": "Plane-wave PAW DFT in our DFT code, at Γ, in fixed periodic cells with one added atom of the guest. Many starts were proposed by a learned potential, and r²SCAN found every structure here, with a cutoff of 330 eV, coarse grids and a held total spin. Energies are single points at those structures, with a free spin and the program's search for lower electronic states, in r²SCAN, r²SCAN+rVV10 and PBEsol at 570 eV, and in HSE06 and DD-PBE0 at 510 eV. (The cutoffs are smooth, and the program's warnings quote their upper ends, 10% higher.) Another method may prefer another site, spin or path than r²SCAN's. DD-PBE0 is PBE0 with 1/ε∞ of exact exchange, here 0.23. A full shell with a wide gap was tested for a magnetic state only in r²SCAN. There is no spin–orbit coupling, and no thermal or zero-point term. A cell's highest filled and lowest empty Kohn–Sham levels are given where they lie at the guest, shifted for its images, which can put them outside the gap.", "cells": "The film is modelled by 6 periodic cells, with no surface, which were chosen from 8 for a low energy and a wide gap. First the learned potential PET-MAD-S 1.6 quenched them from the melt at a median rate of about 70 K/ps, with springs to keep hot anions from pairing. r²SCAN, in an earlier build of our DFT code, then aged each by keeping whichever of over 100 local disturbances lowered it, and r²SCAN+rVV10 relaxed it to zero stress. This record uses 3 of them.", "check_against_measurements": "This film and charge haven't been checked. In the method's main check, which it missed, singly charged ions' barriers in SiO₂ and As₂Se₃ were about a quarter too low. Six looser comparisons were from 56% too low to 31% too high, and four disputed or doubtful measurements were missed by factors of 2 to 9.", "known_errors": "Cells' barriers scatter by a median 21% of their mean. A missed chain leaves a barrier too high, and a missed site too low. Searched twice as hard from another seed, 11 barriers under 2.8 eV moved by a mean of 7% (37% at worst). Higher ones are usually too high: 11 moved by a mean of 12% (39% at worst), mostly downwards. The RPA, at r²SCAN's structures, differed from 113 full shells' barriers by a mean of 4%, and VASP's r²SCAN from 14 barriers by 1%. In cells four times as large, 9 barriers at charge +1 moved by a mean of 1.4%, and 3 other saddles weren't found again. Real films have rarer and deeper traps, and other defects, than a few small cells do.", "film_alone": {"atoms_in_a_cell": {"O": 75, "Ta": 30}, "density_g_per_cm3": 7.82, "r²SCAN_permittivity_at_Γ_as_a_median_of_three_cells": {"static": 22.33, "optical": 4.35}, "gap_at_Γ_eV": {"r²SCAN": 3.74, "r²SCAN+rVV10": 3.73, "PBEsol": 3.27, "HSE06": 4.81, "DD-PBE0": 5.39}}, "definitions": "A cell's barrier is the highest top on the lowest chain of hops found that takes the guest from its lowest site to a site at least 10 Å away, and counts from the lowest site. The search, in r²SCAN, pulled the guest from the low sites in many directions, ran elastic bands between some of them, converged the saddles that mattered, and relaxed to both sides of each. The other methods were run only at the first site and r²SCAN's one or two highest tops, so they can miss their own highest. It's that atom's own barrier, with no field and no other defect. The charge is the whole cell's, and the barrier has no correction for its images. The film's strain energy is that of its atoms as they stand, with the guest taken away, over the untouched film. Its lasting change compares the last site with the first, each emptied and relaxed. Two of the film's atoms count as bonded up to 0.33 Å over their covalent radii's sum, unless both are Si, Ge, B or P and they share two or more N, O or C neighbours. A bond is listed as broken or made only if their distance also changes by over 0.5 Å, and a metal's contacts with metals, Si or Ge aren't listed.", "this_charge's_mean_energy_over_the_stablest_at_mid-gap_eV": {"r²SCAN": 0.0, "HSE06": 0.0}, "methods_spread_percent_of_r²SCAN's": 10, "methods_agree_on_the_cells'_order": true, "rates": {"about": "log₁₀ of the rate a second of such a move, from each method's mean barrier, with an assumed prefactor of 10¹³ a second, no field, and the film and the charge unchanged. An error of 0.2 eV is 1.5 powers of ten at 400 °C.", "100 °C": {"r²SCAN": -44.7, "r²SCAN+rVV10": -44.4, "PBEsol": -40.5, "HSE06": -46.2, "DD-PBE0": -46.0, "r²SCAN's_slowest_and_fastest_cells": [-60.3, -33.1]}, "400 °C": {"r²SCAN": -19.0, "r²SCAN+rVV10": -18.8, "PBEsol": -16.6, "HSE06": -19.8, "DD-PBE0": -19.7, "r²SCAN's_slowest_and_fastest_cells": [-27.7, -12.5]}}, "by_cell": {"cell 1": {"search": "6 paths that a learned potential proposed, 250 pulls and 10 bands met 222 sites and 33 converged saddles, in 13,901 force calls, of which the last 5,534 gained little or nothing.", "r²SCAN": {"lowest_site": {"film's_bonds_changed": {"broken": {"Ta–O": 8}, "made": {"Ta–O": 7}}, "neighbours_Å": "O 1.82, O 1.89, O 1.91, O 2.03, O 2.03, O 2.24", "guest's_Bader_charge_e": 2.62, "cell's_moment_μB": 2.0, "guest's_Hirshfeld_moment_μB": 1.41, "highest_filled_level": {"over_the_film's_valence_edge_eV": 1.04, "share_on_the_guest": 0.49}, "lowest_empty_level": {"over_the_film's_valence_edge_eV": 2.26, "share_on_the_guest": 0.44}, "film's_strain_energy_eV": 11.01}, "highest_top": {"distance_from_the_lowest_site_Å": 5.4, "film's_bonds_changed_since_then": {"broken": {"Ta–O": 7}, "made": {"Ta–O": 4}}, "neighbours_Å": "O 1.76, O 1.86, O 1.94, O 1.96, O 2.21", "guest's_Bader_charge_e": 2.49, "cell's_moment_μB": 2.0, "guest's_Hirshfeld_moment_μB": 1.39, "highest_filled_level": {"over_the_film's_valence_edge_eV": 0.78, "share_on_the_guest": 0.49}, "lowest_empty_level": {"over_the_film's_valence_edge_eV": 2.27, "share_on_the_guest": 0.46}, "film's_strain_energy_eV": 15.39}, "hops": [{"neighbours_there_Å": "O 1.80, O 1.84, O 1.85, O 1.99, O 2.10", "guest_moves_Å": 2.0, "film's_largest_move_Å": 1.4}, {"neighbours_at_the_top_Å": "O 1.76, O 1.86, O 1.94, O 1.96, O 2.21", "neighbours_there_Å": "O 1.75, O 1.82, O 2.02, O 2.08, O 2.10, O 2.42", "guest_moves_Å": 5.2, "film's_largest_move_Å": 1.6, "lesser_sites_passed": 4}, {"neighbours_at_the_top_Å": "O 1.74, O 1.85, O 2.05, O 2.19, O 2.26, O 2.63", "neighbours_there_Å": "O 1.71, O 1.93, O 1.95, O 2.05, O 2.13, O 2.33", "guest_moves_Å": 1.9, "film's_largest_move_Å": 2.2, "lesser_sites_passed": 4}, {"top_is": "the highest point of a pull or a band, as no saddle converged", "neighbours_at_the_top_Å": "O 1.70, O 1.92, O 2.00, O 2.01, O 2.67, O 2.75", "neighbours_there_Å": "O 1.88, O 1.92, O 1.94, O 1.97, O 2.04, O 2.17", "guest_moves_Å": 2.4, "film's_largest_move_Å": 2.0, "lesser_sites_passed": 2}, {"top_is": "the highest point of a pull or a band, as no saddle converged", "neighbours_at_the_top_Å": "O 1.78, O 1.83, O 1.95, O 2.10, O 2.21", "neighbours_there_Å": "O 1.83, O 1.83, O 1.99, O 2.00, O 2.05, O 2.21", "guest_moves_Å": 1.4, "film's_largest_move_Å": 2.5, "lesser_sites_passed": 3}, {"top_is": "the highest point of a pull or a band, as no saddle converged", "neighbours_at_the_top_Å": "O 1.74, O 1.86, O 1.95, O 2.17, O 2.20, O 2.74", "neighbours_there_Å": "O 1.82, O 1.92, O 1.96, O 2.03, O 2.09, O 2.14", "guest_moves_Å": 2.1, "film's_largest_move_Å": 0.8, "lesser_sites_passed": 1}], "film's_bonds_changed_at_the_end": {"broken": {"Ta–O": 9}, "made": {"Ta–O": 11}}, "lasting_change_in_the_film_eV": -0.06}}, "cell 3": {"search": "544 pulls and 26 bands met 440 sites and 27 converged saddles, in 30,209 force calls, of which the last 1,788 gained little or nothing. It had gone on from a lower site that was found after it first ended.", "r²SCAN": {"lowest_site": {"film's_bonds_changed": {"broken": {"Ta–O": 8}, "made": {"Ta–O": 12}}, "neighbours_Å": "O 1.78, O 1.87, O 1.88, O 1.95, O 2.03", "guest's_Bader_charge_e": 2.6, "cell's_moment_μB": 2.0, "guest's_Hirshfeld_moment_μB": 1.33, "highest_filled_level": {"over_the_film's_valence_edge_eV": 1.34, "share_on_the_guest": 0.49}, "lowest_empty_level": {"over_the_film's_valence_edge_eV": 2.69, "share_on_the_guest": 0.33}, "film's_strain_energy_eV": 10.84}, "highest_top": {"distance_from_the_lowest_site_Å": 5.5, "film's_bonds_changed_since_then": {"broken": {"Ta–O": 6}, "made": {"Ta–O": 6}}, "guest's_Bader_charge_e": 2.57, "cell's_moment_μB": 2.0, "guest's_Hirshfeld_moment_μB": 1.32, "highest_filled_level": {"over_the_film's_valence_edge_eV": 1.03, "share_on_the_guest": 0.48}, "lowest_empty_level": {"over_the_film's_valence_edge_eV": 2.2, "share_on_the_guest": 0.46}, "film's_strain_energy_eV": 14.41}, "hops": [{"top_eV": 2.19, "neighbours_at_the_top_Å": "O 1.70, O 1.86, O 2.01, O 2.04, O 2.05", "next_site_eV": 0.36, "neighbours_there_Å": "O 1.75, O 1.88, O 1.95, O 1.98, O 2.00", "guest_moves_Å": 0.7, "film's_largest_move_Å": 4.2, "lesser_sites_passed": 2}, {"top_eV": 4.88, "top_is": "the highest point of a pull or a band, as no saddle converged", "neighbours_at_the_top_Å": "O 1.82, O 1.89, O 1.89, O 2.00, O 2.02", "next_site_eV": 3.46, "neighbours_there_Å": "O 1.82, O 1.88, O 1.89, O 1.95, O 2.01, O 2.68", "guest_moves_Å": 2.3, "film's_largest_move_Å": 1.6, "lesser_sites_passed": 2}, {"top_eV": 5.43, "top_is": "the highest point of a pull or a band, as no saddle converged", "next_site_eV": 3.22, "neighbours_there_Å": "O 1.85, O 1.87, O 1.89, O 2.03, O 2.03, O 2.23", "guest_moves_Å": 3.9, "film's_largest_move_Å": 3.6, "lesser_sites_passed": 6}, {"top_eV": 5.29, "neighbours_at_the_top_Å": "O 1.74, O 1.90, O 1.90, O 1.97, O 2.34", "next_site_eV": 2.34, "neighbours_there_Å": "O 1.87, O 1.90, O 1.90, O 1.94, O 2.14, O 2.28", "guest_moves_Å": 4.7, "film's_largest_move_Å": 1.7, "lesser_sites_passed": 8}, {"top_eV": 5.12, "top_is": "the highest point of a pull or a band, as no saddle converged", "next_site_eV": 1.64, "neighbours_there_Å": "O 1.80, O 1.82, O 1.87, O 1.97, O 2.05", "guest_moves_Å": 1.4, "film's_largest_move_Å": 1.2, "lesser_sites_passed": 3}, {"top_eV": 4.31, "next_site_eV": 3.68, "guest_moves_Å": 2.0, "film's_largest_move_Å": 1.5, "lesser_sites_passed": 1}], "film's_bonds_changed_at_the_end": {"broken": {"Ta–O": 12}, "made": {"Ta–O": 14}}, "lasting_change_in_the_film_eV": -0.57}}}, "doubts": ["Some of these results are doubtful; see the notes after them."], "notes_on_the_results": {"doubts": ["The search in cell 2 was still finding lower chains or sites near its end.", "The highest top in cell 3 is the highest point of a pull or a band, as no saddle converged, so it's rough, and more often too high than too low.", "The search in cell 3 was still finding lower chains or sites near its end."]}, "run_times": ["further relaxations at one charge, in r²SCAN at the searches' cutoff, in our DFT code, 3 runs (106 atoms): 182 to 204 s each on one H100.", "a stretch of the search for hops, in r²SCAN at the searches' cutoff, in our DFT code, 12 runs (106 atoms): 603 to 2,978 s each on one H100.", "searches for saddles and their ends with a learned potential, and not DFT, 10 runs (106 atoms): 395 to 865 s each on one shared H100.", "saddles from proposed paths, in r²SCAN at the searches' cutoff, in our DFT code, 2 runs (106 atoms): 277 to 296 s each on one H100.", "single points in r²SCAN, with the search for lower states, in our DFT code, 14 runs (105 to 106 atoms): 272 to 2,918 s each on 8 vCPUs (AMD EPYC 9755).", "single points in r²SCAN, then r²SCAN+rVV10, then PBEsol, with the search for lower states, in our DFT code, 9 runs (106 atoms): 407 to 1,373 s each on 8 vCPUs (AMD EPYC 9755, AMD EPYC 9845).", "single points in HSE06, then DD-PBE0, with the search for lower states, in our DFT code, 8 runs (106 atoms): 38 to 57 s each on one H100.", "relaxations of the film with the guest taken out, in r²SCAN at the searches' cutoff, in our DFT code, 5 runs (105 atoms): 339 to 557 s each on 4 vCPUs (AMD EPYC 9755).", "bands that could complete a lower chain, in r²SCAN at the searches' cutoff, in our DFT code, 2 runs (106 atoms): 72 to 169 s each on one H100.", "single points in HSE06, then DD-PBE0, with the search for lower states, in our DFT code (106 atoms): 2,063 s on 16 vCPUs (AMD EPYC 9755)."]}